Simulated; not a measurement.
{"formula": "CaPtGe", "space_group": "Pnma", "property": "Bader charges", "method": {"name": "r²SCAN, with Bader's analysis of the density", "program": "our DFT code", "known_error": "In our tests on over 100 crystals, our DFT code's and VASP's mean charges of an element differed by 0.01 e in the median, and by about 0.3 e at most, in perchlorates, where our DFT code's match a calculation with all the electrons."}, "notes": ["A Bader charge is not an oxidation state: in a salt it's usually smaller, and in an alloy it also counts how the atoms share the space.", "Our own script averages the atoms' charges, and gives any maximum of the density on a bond between two like atoms of a non-metal or metalloid to those atoms.", "Electrons between the atoms, as in an electride, count as an atom's unless the density has a maximum there.", "The values leave out spin–orbit coupling."], "caution": "The crystal's structure or ground state is in some doubt; see the notes after the results.", "values": {"mean_charges_e": {"Ca": 1.4, "Pt": -1.36, "Ge": -0.04}, "mean_basin_volumes_Å3": {"Ca": 12.9, "Pt": 26.9, "Ge": 19.0}}, "structure": {"cell": {"a": 7.178, "b": 4.418, "c": 7.42}, "sites": [["Ca", "4c", 0.0068, 0.25, 0.1966], ["Pt", "4c", 0.3022, 0.25, 0.9079], ["Ge", "4c", 0.1807, 0.25, 0.5828]], "relaxed_in": "r²SCAN", "starting_structure": "a measured one from the Crystallography Open Database"}, "ground_state": {"method": "r²SCAN", "program": "our DFT code", "energy_above_hull_meV_per_atom": 0, "magnetic_order": "none"}, "notes_on_the_results": {"notes": ["The remaining notes are on the crystal's structure and ground state.", "Learned potentials relaxed some other structures of this formula and put them higher, and DFT didn't calculate them, so one may still be lower."]}, "run_times": {"this_property": ["Our DFT code, r²SCAN single point with Bader charges (12 atoms, 400 k-points): 13 s on 16 vCPUs (AMD EPYC)."]}}